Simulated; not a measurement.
{"formula": "Cu2TiF8", "space_group": "C2/m", "property": "refractive index and optical absorption", "method": {"name": "r²SCAN by independent particles, moved to HSE06's gap, without excitons, local fields, phonons or spin–orbit coupling", "program": "dft", "known_error": "We have no test on magnets, and in our tests on 54 other crystals with direct gaps over 1.2 eV, it missed the refractive index measured below the gap by 3% on average."}, "notes": ["The onsets share the error of HSE06's gap. In our tests on 44 magnetic insulators of 3d metals, HSE06 missed the measured gap, mostly an edge of absorption, by 0.7 eV on average, and was usually too wide.", "The remaining notes are on the crystal's structure and ground state.", "r²SCAN can choose the wrong magnetic order, or give one to a crystal that really has none."], "caution": "Some of these results are doubtful; see the notes after them.", "structure": {"cell": {"a": 8.705, "b": 6.669, "c": 4.485, "beta": 92.47}, "sites": [["Cu", "4i", 0.3816, 0, 0.7402], ["Ti", "2a", 0, 0, 0], ["F", "4i", 0.165, 0, 0.7388], ["F", "4i", 0.406, 0, 0.2535], ["F", "8j", 0.1047, 0.1985, 0.221]], "relaxed_in": "r²SCAN", "starting_structure": "a calculated one from the Alexandria database"}, "values": {"refractive_index_at_long_wavelengths": 1.62, "electronic_permittivity": 2.61, "refractive_index_at_589_nm": 1.64, "refractive_index_at_589_nm_by_polarisation": {"along c": 1.63, "at 3° from b": 1.65, "nearly perpendicular to the bc plane": 1.65}, "birefringence_at_long_wavelengths": 0.034, "birefringence_at_589_nm": 0.025, "abbe_number": 36, "onset_of_direct_absorption_at_1_per_μm_eV": 4.23, "onset_above_band_gap_eV": 0.13, "onset_of_direct_absorption_at_10_per_μm_eV": 4.33, "direct_absorption_at_589_nm_per_μm": 0, "efficiency_of_an_ideal_solar_cell_0.5_μm_thick_by_direct_absorption_percent": 0.0}, "ground_state": {"method": "r²SCAN", "program": "dft", "energy_above_hull_meV_per_atom": 47, "magnetic_order": "antiferromagnetic"}, "notes_on_the_results": {"notes": ["Every transition is moved up by 3.02 eV, which makes the least direct gap 4.23 eV, as in HSE06. The band gap in HSE06 is 4.09 eV, and without phonons nothing is absorbed between the two.", "The transition across r²SCAN's least direct gap is forbidden or nearly so: its Kane energy 2|p|²/m is under 0.01 eV. No transition at that point up to 3.0 eV higher has a mean Kane energy of 1 eV. But absorption is strong just above that gap, so the transition across the least direct gap doesn't describe the edge.", "Some polarisation reaches 1 per μm at 4.23 eV, and at 4.95 eV all of them do, a spread of 0.72 eV. The first polarisation lies nearly perpendicular to the ab plane and the last nearly perpendicular to the bc plane, 75° apart.", "Up to 11 eV, the mean ε₂, smoothed, has 6 peaks, of which the lowest in energy and the most prominent are 0.93 at 4.5 eV, 1.7 at 7.2 eV, 2.3 at 8.4 eV and 3.6 at 9.1 eV.", "The shift exceeds the gap that it corrects, so the strength of the absorption near the edge is uncertain. Where that absorption is strong, the index is uncertain too, even at long wavelengths. In a magnet one shift for all transitions is crude, and those within an ion's own shell, which colour many such crystals, are missing.", "The remaining notes are on the crystal's structure and ground state.", "Without a U, the gap in r²SCAN of a compound with moments on an open d shell can be several times too narrow."]}, "run_times": {"this_property": ["HSE06 single point with band energies (22 atoms, 32 k-points, bands at 7 k-points, spin-polarised): 80 s on 16 vCPUs (AMD EPYC).", "r²SCAN single point with independent-particle optics, 2 runs (22 atoms, 180 k-points, spin-polarised): 49 s (1 k-point for the optics, 38 empty bands) and 32 min (70 empty bands) on 16 vCPUs (AMD EPYC).", "Together these used 9.0 vCPU-hours."]}}